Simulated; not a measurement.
{"step": "WO2Cl2* → WO2Cl* + Cl*", "covered_by": "Si*, 18 in the cell, or 14.5 a nm²", "face": "tetragonal WSi₂(112)", "about": "Part of a network of reactions for the thermal atomic layer deposition of WSi2 on itself. The slab was cut from the crystal at rev-vdW-DF2's lattice (a = 3.226, c = 7.858 Å), and is 8.4 Å thick, with its lowest 57% of atoms held and Si outermost. In rev-vdW-DF2 it had the lowest surface energy of 19 endings of 9 low-index faces that aren't polar, each in its smallest cell, at chemical potentials midway between those of the film's equilibria with its two neighbouring solids. In rev-vdW-DF2's tests of this slab with Cl, CO and an adatom, a finer k-mesh than the energies' moved an energy of adsorption by up to 0.005 eV (0.3%), a wider cell (where the site was the same) by 0.04 eV (2.4%), and more held layers by 0.09 eV (5.5%), where the percentages are of those energies' mean size. Its outer atoms shift off their symmetric places, in patterns that lie within 0.02 eV a cell of one another. The film is taken to be this form of the crystal, though it may grow in another, or be amorphous.", "method": "Plane-wave PAW DFT in our DFT code. rev-vdW-DF2 made the structures and vibrations, from starts that learned potentials proposed, and r²SCAN+rVV10, optB88-vdW and RPBE are single points on those structures. optB88-vdW is close kin to rev-vdW-DF2, so their agreement shows little. RPBE has no dispersion, so it binds large fragments too weakly, to the slab and to each other. A star marks what is adsorbed. Energies are electronic, with no zero-point energy unless they say so. PET-MAD ran with D3 dispersion. The slab is W24Si60, with its lowest 48 atoms held, in a cell of 1.24 nm² by 27.5 Å, with a dipole correction. Its k-mesh is 2×2 shifted for structures and 3×3 for energies, which are extrapolated from a Gaussian smearing of 0.2 eV. Each energy had a search for lower electronic states. rev-vdW-DF2's also tested for a magnet, and the other methods have spin only where it found one. In a bond or a structure the slab's atoms are marked (s) and the layer's (l), and z is from the slab's highest atom under the layer alone. Atoms count as bonded within 1.22 times the sum of their covalent radii plus 0.1 Å, and hollows of different stacking aren't told apart. Wavenumbers are with the slab held still, so by the reduced mass the stretch of a bond to one of its atoms is too low, by up to about half where that atom is much the lighter. The layer is held still too, so the stretch of a heavy atom's bond to one of its light atoms can be several times too low. The layer serves as the surface. Its atoms stay near their places in the lowest arrangement found in which all touch the slab, and none of the slab's moves by over about 1.8 Å. Each energy is taken against that layer alone. Whatever the equation names is added to the whole layer. Whether such a layer would form, or last at a process's temperature, isn't tested here. Each reactant and product is at its lowest found, in a cell of its own with the whole layer.", "the_layer_alone_in_rev-vdW-DF2": {"copies_by_their_bonds": {"Si to 1 Si": 7, "Si to 2 Si and 1 W": 6, "Si to 2 Si": 2, "Si to 1 Si and 1 W": 1, "Si to 3 Si and 1 W": 1, "Si to 3 Si": 1}, "contacts_of_bonding_length_between_copies": {"Si–Si": 27}, "it_rebuilds_the_face": "It moves atoms of the slab by up to about 1.4 Å."}, "search": "The learned potential PET-MAD began 18 scans and 40 guesses with the bonds half made, and refined the lowest. DFT tried 3 of its lowest paths, and a lower one may exist. Moves between sites are taken to be faster than the step.", "known_errors": ["Against 15 barriers of small molecules on Ru, Rh, Ir and NiAl, derived from measurements (three are those of functionals that match molecular beams, one of them RPBE), the mean absolute error was 0.41 eV (46% of the mean size) in rev-vdW-DF2, 0.50 (55%) in r²SCAN+rVV10, 0.35 (39%) in optB88-vdW and 0.16 (18%) in RPBE. On average rev-vdW-DF2 put the 7 from the gas 0.56 eV (77%) too low, the 5 splittings on the surface 0.29 eV (31%) too low and the 3 recombinations 0.28 eV (22%) too high. In rev-vdW-DF2, 29 differences between them of over 0.2 eV (0.87 on average) were 58% off, and 86% had the right sign. So rev-vdW-DF2 missed our pass mark (0.2 eV and 25%, with differences under 50% off and 85% right in sign). RPBE met it. Trends between faces are barely tested. No measured case had a halogen, a precursor or a large ligand, or was on Mo or a silicide.", "In all 26 whole reactions that were checked against tabulated enthalpies (of metal halides, carbonyls and RuO₄), all four methods put the way from the gaseous precursor to the film too far uphill, by a mean 1.6 to 1.9 eV a molecule (47% to 57% of the mean size). Their spread doesn't show this error, and how it's shared among the steps is unknown.", "That check is of clean faces. Among spectators only two values were checked, water's binding among O on Ru and CO's barrier to burning among O on Rh (with 0.44 of a layer, against the measured 0.5), and the mean absolute error was 0.18 eV (20% of the mean size) in rev-vdW-DF2, 0.33 (37%) in r²SCAN+rVV10, 0.18 (21%) in optB88-vdW and 0.27 (30%) in RPBE. These are too few for a pass.", "A lower arrangement may exist. A fragment that is no step's reactant has seldom had such a start.", "Of 161 random states and tops on covered faces, a search twice as long from another seed found one lower by over 0.1 eV for 29 (18%), by 1.12 eV at most, and only a higher one for 25. It found one for 1 of the 2 that had none.", "In 14 random cases with no spin in the narrower cells, VASP's r²SCAN+rVV10 gave the saddles' heights over their two ends within 0.008 eV of this program's on average (1.0% of their mean size), and 0.04 eV at worst."], "outcome": "The top is a saddle that was converged on DFT's forces, with a negative curvature along its mode. DFT relaxations from its two sides gave the structures before and after it. Those could stop at 0.05 eV/Å, so either may be a shelf and no true minimum.", "top_above_the_reactants_eV": {"covered": {"rev-vdW-DF2": 0.34, "r²SCAN+rVV10": 0.14, "optB88-vdW": 0.64, "RPBE": 0.76, "range": "0.62 eV, 132% of their mean size (0.50 eV without RPBE)"}, "clean": {"r²SCAN+rVV10": 0.78, "optB88-vdW": 0.74, "RPBE": 0.47}}, "top_above_the_free_molecule_eV": {"covered": {"rev-vdW-DF2": -1.89, "r²SCAN+rVV10": -2.34, "optB88-vdW": -1.94, "RPBE": -0.35, "range": "1.99 eV, 122% of their mean size (0.45 eV without RPBE)", "signs": "agree"}, "clean": {"r²SCAN+rVV10": -2.54, "optB88-vdW": -2.23, "RPBE": -0.98}}, "rise_of_the_top_from_the_clean_face_eV": {"r²SCAN+rVV10": 0.21, "optB88-vdW": 0.29, "RPBE": 0.63, "signs": "agree"}, "rates": {"about": "By transition-state theory, at kT/h over the highest in free energy of the top and the two sides, with no tunnelling, diffusion or count of equivalent paths. Where two fragments meet, a constant is per site, and is to be multiplied by both coverages. The adsorbate's atoms vibrate harmonically on a rigid slab, with imaginary modes and those under 50 cm⁻¹ raised to that, which understates the entropy of what is loosely bound. They leave out the layer's own vibrations and the entropy of its arrangements. The products apart have no energy here, so no rise to them is counted.", "°C": [200, 300, 400], "forward": {"rev-vdW-DF2_zero_point_change_to_the_top_eV": -0.01, "rev-vdW-DF2_prefactor_over_the_top_at_300_°C_per_s": "4.6e+11", "log10_rate_constant_per_s": {"rev-vdW-DF2": [8.2, 8.8, 9.2], "r²SCAN+rVV10": [10.3, 10.5, 10.7], "optB88-vdW": [5.0, 6.2, 7.0], "RPBE": [3.8, 5.1, 6.1], "range": [6.5, 5.4, 4.6], "range_without_RPBE": [5.3, 4.3, 3.7]}}, "from_the_gas": {"about": "Of an ideal gas that is trapped at every collision, and then either leaves or takes this step, on 15 sites a nm².", "collisions_per_site_and_s_at_10_Pa": [4800.0, 4300.0, 4000.0], "log10_chance_per_collision": {"rev-vdW-DF2": [0.0, 0.0, 0.0], "r²SCAN+rVV10": [0.0, 0.0, 0.0], "optB88-vdW": [0.0, 0.0, 0.0], "RPBE": [-2.6, -3.1, -3.4], "range": [2.6, 3.1, 3.4], "range_without_RPBE": [0.0, 0.0, 0.0]}}}, "in_rev-vdW-DF2": {"apart": {"WO2Cl2*": "W to 1 Si; O to 1 Si", "Cl*": "Cl to 1 Si"}, "along_the_path": {"before": {"eV_against_the_top_on_the_structures_mesh": -0.02, "parting_W1–Cl3_Å": 2.59, "bonded": "W to 4 Si; Cl to 1 Si; O to 1 Si (×2)"}, "top": {"eV_against_the_top_on_the_structures_mesh": 0.0, "parting_W1–Cl3_Å": 2.92, "bonded": "W to 4 Si; Cl to 1 Si; O to 1 Si (×2)"}, "after": {"eV_against_the_top_on_the_structures_mesh": -0.08, "parting_W1–Cl3_Å": 3.74, "bonded": "W to 4 Si; Cl to 1 Si; O to 1 Si (×2)"}}, "at_the_top": {"bonds_to_the_slab_Å": {"W1–Si(l)": [2.5, 2.53, 2.7, 3.07], "Cl3–Si(l)": [2.2], "O4–Si(l)": [1.7], "O5–Si(l)": [1.7]}, "own_bonds_Å": {"W1–Cl2": 2.3, "W1–Cl3": 2.92, "W1–O4": 1.96, "W1–O5": 1.93}, "bader_charge_e": -2.31, "bader_charges_e": {"W1": 1.52, "Cl2": -0.5, "Cl3": -0.67, "O4": -1.33, "O5": -1.34}, "work_function_eV": {"the_layer_alone": 4.77, "with_it": 5.03}, "wavenumbers_cm-1": "32i 75 83 96 99 113 147 218 265 283 331 469 495 598 614", "structure_Å": "W1 0.00 0.00 3.11; Cl2 -1.46 1.44 4.17; Cl3 1.54 -2.20 4.24; O4 1.67 0.87 3.66; O5 -1.14 -1.56 3.19; Si(l) -1.19 0.59 0.96; Si(l) -1.00 -2.64 1.89; Si(l) 1.91 1.68 2.19; Si(l) 1.20 -0.34 0.94; Si(l) 1.20 -3.36 2.41"}}, "doubts": ["Some of these results are doubtful; see the notes after them."], "notes_on_the_results": {"doubts": ["WO2Cl2* moves distant atoms of the slab or the layer by up to 0.54 Å, so its energy may include a change of the face itself.", "On PET-MAD 13 of 112 starts of WO2Cl2* on the clean face broke up, so it may split as it lands. Its state is only the lowest that stayed whole.", "Cl* moves an atom of the slab or the layer by 1.48 Å, so it doesn't simply lie on the face as that was cut."]}, "run_times": ["a search for a fragment's layers with the learned potential PET-MAD (113 atoms): 3,032 s on 16 vCPUs (AMD EPYC).", "anneals by molecular dynamics, and relaxations with a learned potential, and not DFT (102 atoms): 103 s on one shared H100.", "relaxations with a learned potential, and not DFT (102 atoms): 2 s on one shared H100.", "rev-vdW-DF2 relaxation of a slab in our DFT code, 5 runs (102 atoms): 54 to 123 s each on 16 vCPUs (AMD EPYC).", "rev-vdW-DF2 single point on a slab in our DFT code, with a search for lower electronic states, 4 runs (102 to 107 atoms): 28 to 397 s each on 16 vCPUs (AMD EPYC, Intel Xeon).", "a search for a fragment's poses with the learned potential PET-MAD (107 atoms): 1,955 s on 16 vCPUs (AMD EPYC).", "a search for a step's saddles with the learned potential PET-MAD (107 atoms): 1,192 s on 16 vCPUs (AMD EPYC).", "rev-vdW-DF2 search for a saddle and its ends in our DFT code, with the learned potential PET-MAD choosing the steps (107 atoms): 704 s on 16 vCPUs (AMD EPYC).", "r²SCAN+rVV10 single point on a slab in our DFT code, with a search for lower electronic states, 2 runs (102 to 107 atoms): 151 to 154 s each on 16 vCPUs (AMD EPYC).", "optB88-vdW single point on a slab in our DFT code, with a search for lower electronic states, 2 runs (102 to 107 atoms): 45 to 79 s each on 16 vCPUs (AMD EPYC, Intel Xeon).", "RPBE single point on a slab in our DFT code, with a search for lower electronic states, 2 runs (102 to 107 atoms): 32 to 51 s each on 16 vCPUs (AMD EPYC).", "rev-vdW-DF2 force constants of an adsorbate by finite differences in our DFT code (107 atoms): 418 s on 16 vCPUs (AMD EPYC)."]}